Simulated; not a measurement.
{"formula": "CuScSb2S5", "space_group": "Cmc2_1", "property": "Seebeck coefficient against doping and temperature", "of": {"carriers": "electrons"}, "method": {"name": "Boltzmann equation at a constant relaxation time, on r²SCAN's bands with spin–orbit coupling and without rVV10", "program": "The DFT code and BoltzTraP2 26.3.1", "known_error": "In our tests on 18 doped crystals with gaps under 1 eV in r²SCAN, it missed 76 measured coefficients by 24 μV/K in the median, and nine in ten by under 100. Our checks add no k-points between the lines that a note describes, so a value can occasionally be off by several times what they show, above all where many bands cross near an edge, as in a supercell."}, "notes": ["Each mass is that of one parabolic band with as many electrons and the same conductivity or Seebeck coefficient. Those are of the electrons alone, and count the undoped crystal's own among them.", "The values without an axis are for grains of all orientations side by side.", "While one sign of carrier conducts, the coefficient depends on how the relaxation time changes with energy, and not on its length. The second set of values has scattering in proportion to the density of states, which in doped crystals missed measurements by more, nearly always falling short, and sometimes had the wrong sign.", "Doping only moves the Fermi level in the static crystal's bands, which is crude at 10²¹ per cm³. Phonon drag and polarons are left out, and whether the crystal can be so doped or so heated isn't calculated.", "The remaining notes are on the crystal's structure and ground state.", "r²SCAN+rVV10 puts Cu's and Ag's filled d levels too high, so such a compound's gap is typically 0.6 to 1.1 eV too narrow, and can close."], "caution": "Some of these results are doubtful; see the notes after them.", "structure": {"cell": {"a": 3.777, "b": 17.925, "c": 11.718}, "sites": [["Cu", "4a", 0, 0.0737, 0], ["Sc", "4a", 0, 0.2997, 0.4495], ["Sb", "4a", 0, 0.3491, 0.7845], ["Sb", "4a", 0, 0.4123, 0.1866], ["S", "4a", 0, 0.0058, 0.163], ["S", "4a", 0, 0.1524, 0.4346], ["S", "4a", 0, 0.189, 0.0922], ["S", "4a", 0, 0.2115, 0.795], ["S", "4a", 0, 0.4412, 0.395]], "relaxed_in": "r²SCAN+rVV10", "starting_structure": "a calculated one from the Alexandria database"}, "values": {"net_doping_per_cm3": [1e+18, 1e+19, 1e+20, 1e+21], "seebeck_coefficient_microvolt_per_K": {"300 K": [-397, -207, -72, -37], "600 K": [-502, -308, -147, -70], "900 K": [-542, -387, -212, -96]}, "seebeck_coefficient_with_scattering_by_density_of_states_microvolt_per_K": {"300 K": [-348, -160, -29, 5], "600 K": [-431, -236, -66, 14], "900 K": [-476, -292, -110, 9]}, "seebeck_coefficient_by_axis_microvolt_per_K": {"a": {"300 K": [-401, -211, -77, -36], "600 K": [-510, -316, -154, -70], "900 K": [-540, -395, -219, -99]}, "b": {"300 K": [-397, -207, -72, -38], "600 K": [-501, -307, -145, -65], "900 K": [-570, -384, -208, -86]}, "c": {"300 K": [-383, -192, -45, -49], "600 K": [-468, -273, -105, -88], "900 K": [-462, -346, -176, -114]}}, "conductivity_over_relaxation_time_1e18_per_ohm_m_s": {"300 K": [0.066, 0.65, 5.8, 37], "600 K": [0.06, 0.6, 5.4, 34], "900 K": [0.057, 0.51, 4.6, 30]}, "conductivity_over_relaxation_time_by_axis_1e18_per_ohm_m_s": {"a": {"300 K": [0.11, 1.1, 10, 70], "600 K": [0.1, 1.0, 9.6, 64], "900 K": [0.1, 0.9, 8.4, 57]}, "b": {"300 K": [0.064, 0.63, 5.6, 36], "600 K": [0.058, 0.57, 5.1, 32], "900 K": [0.052, 0.48, 4.4, 27]}, "c": {"300 K": [0.027, 0.26, 1.8, 6.8], "600 K": [0.021, 0.2, 1.5, 6.4], "900 K": [0.017, 0.14, 1.1, 5.9]}}, "undoped_seebeck_coefficient_microvolt_per_K": {"600 K": -429, "900 K": -332}, "undoped_seebeck_coefficient_with_scattering_by_density_of_states_microvolt_per_K": {"600 K": -772, "900 K": -523}, "undoped_seebeck_coefficient_by_axis_microvolt_per_K": {"a": {"600 K": -329, "900 K": -264}, "b": {"600 K": -899, "900 K": -650}, "c": {"600 K": -72, "900 K": -48}}, "undoped_conductivity_over_relaxation_time_1e18_per_ohm_m_s": {"600 K": 0.00049, "900 K": 0.02}, "undoped_conductivity_over_relaxation_time_by_axis_1e18_per_ohm_m_s": {"a": {"600 K": 0.0009, "900 K": 0.038}, "b": {"600 K": 0.00036, "900 K": 0.015}, "c": {"600 K": 0.00022, "900 K": 0.0076}}, "undoped_carriers_of_each_sign_per_cm3": {"600 K": 6100000000000000.0, "900 K": 3e+17}, "fermi_level_above_the_conduction_band_bottom_eV": {"300 K": [-0.05, 0.02, 0.15, 0.4], "600 K": [-0.17, -0.04, 0.12, 0.38], "900 K": [-0.31, -0.13, 0.07, 0.35]}, "conductivity_mass_in_electron_masses": {"300 K": [0.43, 0.43, 0.48, 0.75], "600 K": [0.47, 0.47, 0.52, 0.82], "900 K": [0.55, 0.56, 0.61, 0.94]}, "seebeck_mass_in_electron_masses": {"300 K": [0.47, 0.47, 0.54, 1.3], "600 K": [0.53, 0.54, 0.64, 1.2], "900 K": [0.67, 0.68, 0.76, 1.1]}, "highest_power_factor_over_relaxation_time_1e10_W_per_m_K2_s": {"300 K": 6.0, "600 K": 18, "900 K": 30}, "doping_at_that_power_factor_per_cm3": {"300 K": 6e+20, "600 K": 7e+20, "900 K": 6e+20}, "seebeck_coefficient_at_that_power_factor_microvolt_per_K": {"300 K": -48, "600 K": -84, "900 K": -119}, "with_a_coefficient_of_at_least_100_microvolt_per_K": {"highest_power_factor_over_relaxation_time_1e10_W_per_m_K2_s": {"300 K": 3.3, "600 K": 16}, "doping_at_that_power_factor_per_cm3": {"300 K": 3e+19, "600 K": 4e+20}, "seebeck_coefficient_at_that_power_factor_microvolt_per_K": {"300 K": -127, "600 K": -101}}, "gap_of_these_bands_eV": 0.96}, "ground_state": {"method": "r²SCAN+rVV10", "program": "dft", "energy_above_hull_meV_per_atom": 16, "magnetic_order": "none"}, "notes_on_the_results": {"notes": ["The undoped crystal's own electrons and holes change the coefficient by 10 μV/K or more up to 10¹⁸ per cm³ at 900 K, and the second set's often at heavier doping and lower temperature too. Those values hang on the gap, and on giving electrons and holes the same relaxation time. r²SCAN usually makes a gap too narrow.", "The bands have a gap of 0.96 eV, against a gap of 0.99 eV without spin–orbit coupling.", "Within 0.3 eV of their bottom, the conduction bands have minima at Γ (one valley), at the zone-boundary point k = (0, 0, 0.5) (one valley, in one spin–orbit branch, 0.19 eV higher) and at a point near k = (0.37, 1, 0.5) (2 valleys, 0.29 eV higher). Here k is in the reciprocal axes of the conventional cell. Valleys with a barrier of under 15 meV between them count as one. Where the coupling parts the spins, a valley that is named for a point may lie beside it. Where two bands cross, the interpolation can make the crossing look like a valley.", "The sums count the calculated bands' states within 1.2 eV of the band edges, with BoltzTraP2's limit on the Fermi function's argument (fd._FD_XMAX) set to 60. For the second set, our script finds the mean squared velocity at each energy in bins of 0.005 meV, on up to eight randomly shifted k-meshes.", "BoltzTraP2 interpolated the bands from 193 k-points that symmetry leaves distinct, and misses further points near the edges by about 2 meV. The crystal's lattice planes lie up to 11.7 Å apart, so each k-point near a band edge was put on a line of 12 across the zone, at right angles to those planes. As a check, the sums were repeated with lines of half as many, and with a Fourier series that is smoother from one line to the next, each time with other random shifts. That changes the given tables of Seebeck coefficients and conductivities by 5% or less, with a coefficient's size taken as at least 86 μV/K and at most 500.", "The undoped values hang on the gap, and the coefficient above all on the assumption that electrons and holes have the same relaxation time. At 600 K they hold only for a perfect crystal, since a real one's defects can outnumber so few carriers. At 300 K so few carriers cross the gap that they aren't given.", "The highest power factor is sought among the dopings of 10¹⁷ to 10²¹ per cm³ that give the coefficient the carriers' own sign, and leave the Fermi level within 0.5 eV of the gap. At 300 and 600 K its coefficient is under 100 μV/K in size, so the carriers' own conduction of heat would leave a poor thermoelectric."]}, "run_times": {"this_property": ["r²SCAN single point, 2 runs (18 atoms): 16 s (24 k-points) and 47 s (120 k-points) on 4 vCPUs (AMD EPYC).", "r²SCAN single point with band energies, 2 runs (18 atoms, 81 k-points): 16 s (bands at 16 k-points) and 26 s (bands at 86 k-points) on 16 vCPUs (AMD EPYC).", "r²SCAN+SOC single point with band energies, 3 runs (18 atoms, 81 k-points): from 61 s to 77 s (both of those: bands at 28 k-points) on 16 vCPUs (Intel Xeon), summing to 3.5 min.", "r²SCAN+SOC single point with band energies (18 atoms, 81 k-points, bands at 108 k-points): 1.9 min on 16 vCPUs (Intel Xeon).", "BoltzTraP2, band interpolation and Boltzmann transport, 3 runs (18 atoms, 28 bands): from 21 s (124 irreducible k-points) to 24 s (193 irreducible k-points) on 4 vCPUs (AMD EPYC), summing to 68 s.", "BoltzTraP2, band interpolation and search for valleys (18 atoms, 28 bands, 91 irreducible k-points): 3 s on 4 vCPUs (AMD EPYC).", "Together these used 1.8 vCPU-hours."]}}